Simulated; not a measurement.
{"formula": "NH4BAsO4F", "space_group": "Cc", "property": "large polarons", "method": {"name": "r²SCAN+rVV10, by Fröhlich's model and Feynman's solution of it, from the band masses, the Born charges and the vibrations at Γ, with the response to a field in r²SCAN", "program": "dft", "known_error": "In our tests on six simple semiconductors and halides, the electrons' coupling lay within 20% of the value that follows from measurements in five (listed by Devreese, arXiv:cond-mat/0004497) and was half of it in CuCl (whose measured phonon we took from memory), and holes, edges of d or f bands and compounds of Pb, Bi or Po weren't tested."}, "notes": ["Spin–orbit coupling is left out. Where an edge is made of the levels of As, other than s levels, it can change that carrier's mass severalfold, and the other values change with the mass.", "Masses are in electron masses, at the polar phonons' energy from each band edge, and α is the Fröhlich coupling. The model leaves out short-range forces, which can trap a carrier whatever its α.", "Here k is in the reciprocal vectors of the cell that is given.", "The remaining notes are on the crystal's structure and ground state.", "The gap in r²SCAN+rVV10 is typically 20 to 30% too narrow, by our tests."], "values": {"electron_frohlich_coupling": 2.44, "electron_polaron_binding_meV": 190, "electron_polaron_mass_m_e": 1.0, "hole_frohlich_coupling": null, "hole_polaron_binding_meV": null, "hole_polaron_mass_m_e": null, "mean_longitudinal_polar_phonon_meV": 76}, "structure": {"cell": {"a": 4.404, "b": 8.079, "c": 12.468, "beta": 90.15}, "sites": [["N", "4a", 0, 0.1487, 0], ["H", "4a", 0.0365, 0.1545, 0.0807], ["H", "4a", 0.1773, 0.0856, -0.0357], ["H", "4a", 0.302, 0.4137, 0.4836], ["H", "4a", 0.487, 0.2334, 0.468], ["B", "4a", 0.1101, 0.16, 0.6948], ["As", "4a", 0.103, 0.4826, 0.7777], ["O", "4a", 0.2764, 0.3104, 0.7271], ["O", "4a", 0.3341, 0.0264, 0.6831], ["O", "4a", 0.3821, 0.3714, 0.2774], ["O", "4a", 0.4837, 0.0305, 0.4025], ["F", "4a", 0.4752, 0.3223, 0.0936]], "relaxed_in": "r²SCAN+rVV10", "starting_structure": "a measured one from the Crystallography Open Database"}, "ground_state": {"method": "r²SCAN+rVV10", "program": "dft", "energy_above_hull_meV_per_atom": 20, "magnetic_order": "none"}, "notes_on_the_results": {"notes": ["ε∞ is 2.52 and ε₀ is 5.51, and 1/ε∞ − 1/ε₀, as a mean over directions, is 0.214. The longitudinal polar modes that screen most lie between 32 and 138 meV. One mean stands for them only roughly.", "Electrons, at Γ: the conductivity mass is 0.64, and α uses ⟨√m⟩² = 0.64. Summed over the polar modes, α is 2.44, and with a mean phonon of 76 meV the length √(ħ/2mω) is 8.9 Å. The polaron is bound by 190 meV, and its mass is 1.0.", "Holes, at Γ: the conductivity mass is 9.1, and α uses ⟨√m⟩² = 9.8. Summed over the polar modes, α is 9.56, and with a mean phonon of 76 meV the length √(ħ/2mω) is 2.3 Å. The polaron is bound by 954 meV, and its mass is 970. The polaron's binding and mass are unsure, since so strongly coupled a carrier may well trap itself and hop, which a large polaron's model doesn't describe. None of these numbers for the holes counts as a value, since in r²SCAN+rVV10 another valley at a point near k = (0.31, 0.46, 0.23), or a flat stretch of the band, lies within 0.05 eV of their edge, and the model leaves that out."]}, "run_times": {"this_property": ["r²SCAN+rVV10 finite-difference Γ-point phonons with their ground state (24 atoms, 50 k-points): 3.6 min on 16 vCPUs (AMD EPYC).", "r²SCAN DFPT permittivity and Born charges with their ground state (24 atoms, 50 k-points, further k-points of its own for the field's response): 15 s on 16 vCPUs (AMD EPYC).", "r²SCAN+rVV10 single point with band energies, 4 runs (24 atoms, 50 k-points): from 5 s (bands at 30 k-points) to 11 s (bands at 105 k-points) on 16 vCPUs, summing to 33 s.", "Together these used 71 vCPU-minutes."]}}